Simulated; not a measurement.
{"formula": "Ca2PdAl12", "space_group": "P4/nbm", "property": "electric field gradients and quadrupole couplings", "method": {"name": "r²SCAN", "program": "our DFT code", "known_error": "In our tests on 74 crystals, 83 quadrupole couplings of various elements lay typically 10% from the measured ones, and within 25% four times in five, though small ones can be far off."}, "notes": ["The gradients are for atoms at rest. Vzz is the tensor's principal value of largest size. A coupling is the size of eQVzz/h, for the isotope's tabulated quadrupole moment Q (Stone, IAEA, INDC(NDS)-0833, 2021). A site's number counts its element's sites in the structure's order.", "The gradient at Pd is what is left of large parts that cancel. In our repeats of gradients over 0.3 × 10²¹ V/m² that passed our other checks, our DFT code's and VASP's sizes differed by over a quarter at 3 of 36 sites of Pd and 12 of 55 of Pt."], "caution": "Some of these results are doubtful; see the notes after them.", "structure": {"origin_choice": 2, "cell": {"a": 5.987, "c": 16.435}, "sites": [["Ca", "4h", 0.75, 0.25, 0.2493], ["Pd", "2c", 0.75, 0.25, 0], ["Al", "4g", 0.25, 0.25, 0.185], ["Al", "4g", 0.25, 0.25, 0.3409], ["Al", "8m", -0.0001, 0.0001, 0.0865], ["Al", "8m", 0.0776, 0.9224, 0.4316]], "relaxed_in": "r²SCAN", "starting_structure": "a calculated one from the Alexandria database"}, "values": {"sites": {"Ca": {"Vzz_1e21_V_per_m2": 0.99, "asymmetry": 0.54, "isotope": "43Ca", "quadrupole_coupling_size_MHz": 0.975, "highest_NQR_line_MHz": 0.203}, "Pd": {"Vzz_1e21_V_per_m2": 0.49, "asymmetry": 0.0, "isotope": "105Pd", "quadrupole_coupling_size_MHz": 7.74, "highest_NQR_line_MHz": 2.32}, "Al1": {"Vzz_1e21_V_per_m2": -0.77, "asymmetry": 0.0, "Vzz_axis": "along c (towards a neighbouring Al)", "isotope": "27Al", "quadrupole_coupling_size_MHz": 2.74, "highest_NQR_line_MHz": 0.823}, "Al2": {"Vzz_1e21_V_per_m2": -1.07, "asymmetry": 0.0, "Vzz_axis": "along c (towards a neighbouring Al)", "isotope": "27Al", "quadrupole_coupling_size_MHz": 3.8, "highest_NQR_line_MHz": 1.14}, "Al3": {"Vzz_1e21_V_per_m2": 1.53, "asymmetry": 0.03, "Vzz_axis": "at right angles to c", "isotope": "27Al", "quadrupole_coupling_size_MHz": 5.41, "highest_NQR_line_MHz": 1.62}, "Al4": {"Vzz_1e21_V_per_m2": -2.31, "asymmetry": 0.74, "Vzz_axis": "towards a neighbouring Al", "isotope": "27Al", "quadrupole_coupling_size_MHz": 8.17, "highest_NQR_line_MHz": 2.26}}}, "ground_state": {"method": "r²SCAN", "program": "our DFT code", "energy_above_hull_meV_per_atom": 39, "magnetic_order": "none"}, "notes_on_the_results": {"notes": ["At Al1, a coarser mesh of k-points changes the gradient by 6%.", "By Löwdin's projections, Al2's p orbital along the axis of Vzz holds 0.79 electrons, and the two across it 0.78 each on average; Al3's p orbital along the axis of Vzz holds 0.62 electrons, and the two across it 0.77 each on average; Al4's p orbital along the axis of Vzz holds 0.77 electrons, and the two across it 0.63 each on average. These counts move charge from anions to cations, so they compare only between sites with like neighbours, and to about 0.03 electron. In our tests an imbalance of under 0.2 electron followed the gradient poorly.", "At Ca and Pd, a coarser mesh of k-points may change the gradient by up to a quarter, or by 0.04 × 10²¹ V/m² where it is small."]}, "run_times": {"this_property": ["Our DFT code, r²SCAN single point with electric field gradients, 2 runs (30 atoms): 10 s (196 k-points) and 11 s (100 k-points) on 16 vCPUs (AMD EPYC).", "Our DFT code, r²SCAN single point (30 atoms, 144 k-points): 20 s on 16 vCPUs (AMD EPYC).", "Together these used 11 vCPU-minutes."]}}